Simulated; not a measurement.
{"formula": "PdAl2", "space_group": "I4/mmm", "property": "electric field gradients and quadrupole couplings", "method": {"name": "r²SCAN", "program": "our DFT code", "known_error": "In our tests on 74 crystals, 83 quadrupole couplings of various elements lay typically 10% from the measured ones, and within 25% four times in five, though small ones can be far off."}, "notes": ["The gradients are for atoms at rest. Vzz is the tensor's principal value of largest size. A coupling is the size of eQVzz/h, for the isotope's tabulated quadrupole moment Q (Stone, IAEA, INDC(NDS)-0833, 2021).", "The gradient at Pd is what is left of large parts that cancel. In our repeats of gradients over 0.3 × 10²¹ V/m² that passed our other checks, our DFT code's and VASP's sizes differed by over a quarter at 3 of 36 sites of Pd and 12 of 55 of Pt."], "caution": "Some of these results are doubtful; see the notes after them.", "structure": {"cell": {"a": 3.317, "c": 8.13}, "sites": [["Pd", "2a", 0, 0, 0], ["Al", "4e", 0, 0, 0.3381]], "relaxed_in": "r²SCAN", "starting_structure": "a calculated one from the Alexandria database"}, "values": {"sites": {"Pd": {"Vzz_1e21_V_per_m2": -4.27, "asymmetry": 0.0, "isotope": "105Pd", "quadrupole_coupling_size_MHz": 68.1, "highest_NQR_line_MHz": 20.4}, "Al": {"Vzz_1e21_V_per_m2": -1.62, "asymmetry": 0.0, "Vzz_axis": "along c (along its bonds to Al and Pd)", "isotope": "27Al", "quadrupole_coupling_size_MHz": 5.74, "highest_NQR_line_MHz": 1.72}}}, "ground_state": {"method": "r²SCAN", "program": "our DFT code", "energy_above_hull_meV_per_atom": 83, "magnetic_order": "none"}, "notes_on_the_results": {"notes": ["By Löwdin's projections, Al's p orbital along the axis of Vzz holds 0.82 electrons, and the two across it 0.71 each on average. These counts move charge from anions to cations, so they compare only between sites with like neighbours, and to about 0.03 electron. In our tests an imbalance of under 0.2 electron followed the gradient poorly.", "At Pd, a coarser mesh of k-points may change the gradient by up to a quarter, or by 0.04 × 10²¹ V/m² where it is small.", "The remaining notes are on the crystal's structure and ground state.", "Another structure of this formula, one from the Materials Project in space group Fm-3m, lies 44 meV per atom below the crystal."]}, "run_times": {"this_property": ["Our DFT code, r²SCAN single point with electric field gradients (3 atoms, 23,328 k-points): 7 s on 16 vCPUs (Intel Xeon).", "Our DFT code, r²SCAN single point with electric field gradients (3 atoms, 9,000 k-points): 12 s on 4 vCPUs (Intel Xeon).", "Our DFT code, r²SCAN single point (3 atoms, 4,608 k-points): 9 s on 4 vCPUs (Intel Xeon).", "Together these used 3.3 vCPU-minutes."]}}